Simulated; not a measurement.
{"formula": "Sr2CrO5", "space_group": "C2/m", "property": "large polarons", "method": {"name": "r²SCAN, by Fröhlich's model and Feynman's solution of it, from the band masses, the Born charges and the vibrations at Γ", "program": "dft", "known_error": "In our tests on six simple semiconductors and halides, the electrons' coupling lay within 20% of the value that follows from measurements in five (listed by Devreese, arXiv:cond-mat/0004497) and was half of it in CuCl (whose measured phonon we took from memory), and holes, edges of d or f bands and compounds of Pb, Bi or Po weren't tested."}, "caution": "Some of these results are doubtful; see the notes after them.", "values": {"electron_frohlich_coupling": null, "electron_polaron_binding_meV": null, "electron_polaron_mass_m_e": null, "hole_frohlich_coupling": null, "hole_polaron_binding_meV": null, "hole_polaron_mass_m_e": null, "mean_longitudinal_polar_phonon_meV": null}, "structure": {"cell": {"a": 13.186, "b": 5.84, "c": 7.247, "beta": 112.35}, "sites": [["Sr", "4i", -0.0025, 0, 0.2423], ["Sr", "4i", 0.3508, 0, 0.8909], ["Cr", "4i", 0.3226, 0, 0.3567], ["O", "4g", 0, 0.2481, 0], ["O", "4i", 0.2018, 0, 0.3695], ["O", "4i", 0.4139, 0, 0.5836], ["O", "8j", 0.1659, 0.2699, 0.7689]], "relaxed_in": "r²SCAN", "starting_structure": "a calculated one from the Open Quantum Materials Database"}, "ground_state": {"method": "r²SCAN", "program": "dft", "energy_above_hull_meV_per_atom": 61, "magnetic_order": "none"}, "notes_on_the_results": {"notes": ["A vibration at Γ is too near zero to tell whether the crystal would distort. It lies at 24i cm⁻¹, and its kinetic energy is 80% O and 13% Sr. The model can't be solved with that vibration. ε∞, which doesn't depend on the vibrations, is 3.77.", "The remaining notes are on the crystal's structure and ground state.", "At its size, the gap in r²SCAN is typically 20 to 40% too narrow, by our tests, and can be under half the real one."]}, "run_times": {"this_property": ["r²SCAN DFPT Γ-point phonons, permittivity and Born charges with their ground state (16 atoms, 96 k-points, further k-points of its own for the field's response): 66 s on 16 vCPUs (AMD EPYC).", "r²SCAN single point with band energies, 4 runs (16 atoms, 48 k-points): from 9 s (bands at 49 k-points) to 17 s (bands at 105 k-points) on 16 vCPUs (AMD EPYC), summing to 53 s.", "r²SCAN single point with band energies, 3 runs (16 atoms, 48 k-points): from 7 s (bands at 1 k-point) to 12 s (bands at 20 k-points) on 4 vCPUs (AMD EPYC), summing to 27 s.", "Together these used 34 vCPU-minutes."]}}